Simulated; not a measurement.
{"material": "GeS on MoO₃", "family": "stacked monolayers of unlike semiconductors", "design": {"first": "MoO3", "second": "GeS"}, "what": "The band offsets of one monolayer on another. The barrier for an electron is the second sheet's conduction edge less the first's, and for a hole the first's valence edge less the second's. Where a sheet's two faces are of different elements, the one named last faces the other sheet. A polar sheet's free structure may be given either way up. No sheet's stability was tested. Structures are Cartesian, in Å.", "method": "The programs are VASP 6.6.1 (our patched build r9) and our DFT code, both without spin polarisation. Each free sheet is relaxed in r²SCAN+rVV10 in VASP, within its structure type, after a rough relaxation in PBEsol. Its band edges against the vacuum are from HSE06 in VASP, plus a shift by spin–orbit coupling. Its r²SCAN edges, which are given for comparison, are also VASP's, without the coupling. For MoO₃, the spin–orbit shift is from r²SCAN in VASP. For GeS, the spin–orbit shift is from r²SCAN in VASP. A slightly strained common cell gives the spacing, the binding and the dipole that joining makes, which is added to the offsets. The stack is relaxed in r²SCAN+rVV10 in VASP, with no dipole correction, and then in our DFT code, with a dipole correction, to forces of 0.03 eV/Å. Its binding and dipole are from single points in r²SCAN+rVV10 in our DFT code, with a dipole correction and without spin–orbit coupling. The common cell stands for a twisted or incommensurate stack, on which the spacing and binding depend. The sheets' mixing of states and screening of each other are left out, as are excitons, and an alloy is one ordered cell. The check against measurements used only VASP, with spin–orbit shifts from r²SCAN, so the steps in our DFT code are untested against measurement.", "check_against_measurements": {"summary": "No barrier for electrons was scored against a measurement in this family. Five between dichalcogenides of Mo, W or Pt were missed by 0.07 eV on average (Baranowski 2017, Li 2021, Catanzaro 2023, Zhao 2024, Zhang 2025). The one that was found for another sheet, from MoS₂ into BN, is converted from two measurements for holes that disagree (Xing 2020, Huberich 2026), and the calculation is 1.3 eV under their mean. The barrier for holes failed its check, mostly through doubtful measurements that it missed by up to 2.8 eV, as from WSe₂ into SnS₂ (Zribi 2019). It was 0.4 to 0.5 eV too small into BN from three dichalcogenides (Ulstrup 2019, Sushko 2020, Magorrian 2022), and 0.4 too large from MoSe₂ into PbI₂ (Xiao 2020). From WS₂ into GaS it is 0.97 eV, against 0.58 for stoichiometric GaS and 0.92 for a sulphur-poor film (Lu 2021). The least change below is a guess from those misses. No binding energy was checked.", "properties": {"barrier for electrons": {"bar": "unchecked", "least_change_taken_as_resolved": "0.6 eV"}}, "failed": {"barrier for holes": "an error in a change of 1.12 eV, against a bar of 0.35 and 1.07 for predicting no change, mostly through three doubtful measurements among nine"}}, "caution": "Some of these results are doubtful; see the notes after them.", "first": {"name": "MoO3", "formula": "MoO3", "structure_type": "a double layer of distorted octahedra, as in α-MoO₃", "edges_against_the_facing_vacuum_eV": {"r2SCAN": {"valence": -8.872, "conduction": -6.752}, "HSE06": {"valence": -9.577, "conduction": -6.537}, "HSE06_with_spin_orbit_shift": {"valence": -9.576, "conduction": -6.539}}, "edges_in_this_cell's_zone": ["1.18 Å⁻¹ from Γ", "Γ"], "gap_eV": 3.037, "least_direct_gap_eV": 4.009, "vacuum_rise_from_far_to_facing_side_eV": 0.0, "before_relaxing": {"symbols": ["Mo", "O", "Mo", "O", "O", "O", "O", "O"], "cell": [[3.697, 0.0, 0.0], [0.0, 3.962, 0.0], [0.0, 0.0, 20.131664]], "positions": [[2.77275, 0.33677, 8.661814], [0.92425, 0.007528, 9.180178], [0.92425, 3.62523, 11.46985], [2.77275, 2.064598, 8.844766], [2.77275, 3.954472, 10.951486], [2.77275, 0.137878, 7.0], [0.92425, 1.897402, 11.286898], [0.92425, 3.824122, 13.131664]]}, "relaxed": {"symbols": ["Mo", "O", "Mo", "O", "O", "O", "O", "O"], "cell": [[3.667456, 0.0, 0.0], [0.0, 3.869042, 0.0], [0.0, 0.0, 20.28206]], "positions": [[2.750592, 0.274775, 8.664203], [0.916864, -0.008938, 9.208297], [0.916864, 3.594267, 11.617857], [2.750592, 2.016158, 8.907347], [2.750592, 3.877981, 11.073763], [2.750592, 0.137894, 7.0], [0.916864, 1.852884, 11.374713], [0.916864, 3.731148, 13.28206]]}}, "second": {"name": "GeS", "formula": "GeS", "structure_type": "puckered, like black phosphorus", "edges_against_the_facing_vacuum_eV": {"r2SCAN": {"valence": -5.31, "conduction": -3.317}, "HSE06": {"valence": -5.547, "conduction": -3.118}, "HSE06_with_spin_orbit_shift": {"valence": -5.545, "conduction": -3.165}}, "edges_in_this_cell's_zone": ["Γ", "0.68 Å⁻¹ from Γ"], "gap_eV": 2.38, "least_direct_gap_eV": 2.438, "vacuum_rise_from_far_to_facing_side_eV": 0.0, "before_relaxing": {"symbols": ["Ge", "S", "Ge", "S"], "cell": [[3.7125, 0.0, 0.0], [0.0, 4.095, 0.0], [0.0, 0.0, 16.385]], "positions": [[0.0, 0.1638, 9.385], [1.85625, 1.8837, 9.385], [1.85625, 2.2113, 7.0], [0.0, -0.1638, 7.0]]}, "relaxed": {"symbols": ["Ge", "S", "Ge", "S"], "cell": [[3.533215, 0.0, 0.0], [0.0, 4.599905, 0.0], [0.0, 0.0, 16.607049]], "positions": [[3.533215, 0.345989, 9.607049], [1.766607, 1.953964, 9.303468], [1.766607, 2.645942, 7.0], [-0.0, 4.253916, 7.303581]]}}, "alignment": null, "barriers_from_first_into_second_eV": null, "stack": {"principal_strains": [[0.0025, -0.0115], [0.0119, -0.0025]], "spacing_A": 2.69, "rigid_binding_meV_per_A2": 15.07, "rise_of_second_sheet_by_the_dipole_eV": null, "before_relaxing": {"symbols": ["Mo", "O", "Mo", "O", "O", "O", "O", "O", "Mo", "O", "Mo", "O", "O", "O", "O", "O", "Mo", "O", "Mo", "O", "O", "O", "O", "O", "Mo", "O", "Mo", "O", "O", "O", "O", "O", "Mo", "O", "Mo", "O", "O", "O", "O", "O", "Mo", "O", "Mo", "O", "O", "O", "O", "O", "Mo", "O", "Mo", "O", "O", "O", "O", "O", "Ge", "S", "Ge", "S", "Ge", "S", "Ge", "S", "Ge", "S", "Ge", "S", "Ge", "S", "Ge", "S", "Ge", "S", "Ge", "S", "Ge", "S", "Ge", "S"], "cell": [[8.497698, 0.0, 0.0], [1.060753, 11.583223, 0.0], [0.0, 0.0, 26.300109]], "positions": [[3.661195, 7.32884, 8.664203], [4.163767, 9.104927, 9.208297], [7.414285, 7.563876, 11.617857], [5.232129, 6.58407, 8.907347], [6.911714, 5.787789, 11.073763], [3.537712, 7.387382, 7.0], [5.843351, 8.308646, 11.374713], [7.537767, 7.505334, 13.28206], [7.151529, 5.674094, 8.664203], [7.654101, 7.450181, 9.208297], [2.406921, 5.90913, 11.617857], [8.722463, 4.929323, 8.907347], [1.90435, 4.133042, 11.073763], [7.028046, 5.732636, 7.0], [0.835987, 6.6539, 11.374713], [2.530404, 5.850587, 13.28206], [2.144166, 4.019347, 8.664203], [2.646738, 5.795434, 9.208297], [5.897256, 4.254384, 11.617857], [3.7151, 3.274577, 8.907347], [5.394685, 2.478296, 11.073763], [2.020683, 4.07789, 7.0], [4.326322, 4.999154, 11.374713], [6.020738, 4.195841, 13.28206], [5.6345, 2.364601, 8.664203], [6.137072, 4.140688, 9.208297], [0.889892, 2.599638, 11.617857], [7.205434, 1.619831, 8.907347], [0.387321, 0.82355, 11.073763], [5.511017, 2.423144, 7.0], [7.816656, 3.344408, 11.374713], [1.013375, 2.541095, 13.28206], [0.627137, 0.709855, 8.664203], [1.129709, 2.485942, 9.208297], [4.380227, 0.944891, 11.617857], [3.258823, 11.548308, 8.907347], [4.938408, 10.752027, 11.073763], [0.503654, 0.768397, 7.0], [2.809293, 1.689661, 11.374713], [4.503709, 0.886349, 13.28206], [5.178224, 10.638332, 8.664203], [4.620043, 0.831196, 9.208297], [8.931314, 10.873369, 11.617857], [6.749158, 9.893562, 8.907347], [8.428743, 9.097281, 11.073763], [5.054741, 10.696875, 7.0], [6.299627, 0.034915, 11.374713], [9.054796, 10.814826, 13.28206], [8.668558, 8.983586, 8.664203], [9.17113, 10.759673, 9.208297], [3.92395, 9.218622, 11.617857], [1.741794, 8.238816, 8.907347], [3.421379, 7.442535, 11.073763], [8.545075, 9.042128, 7.0], [2.353016, 9.963393, 11.374713], [4.047433, 9.16008, 13.28206], [4.036195, 7.601732, 16.69306], [6.407444, 7.217297, 16.996641], [6.780365, 6.636464, 19.300109], [9.151614, 6.252028, 18.996528], [1.026837, 5.671195, 16.69306], [3.398086, 5.28676, 16.996641], [3.771007, 4.705926, 19.300109], [6.142256, 4.321491, 18.996528], [3.505818, 1.810121, 16.69306], [5.877068, 1.425685, 16.996641], [6.249989, 0.844852, 19.300109], [8.621237, 0.460417, 18.996528], [6.515177, 3.740658, 16.69306], [8.886426, 3.356222, 16.996641], [0.761649, 2.775389, 19.300109], [3.132898, 2.390954, 18.996528], [1.557213, 11.462807, 16.69306], [3.928463, 11.078371, 16.996641], [4.301384, 10.497538, 19.300109], [6.672632, 10.113103, 18.996528], [7.045553, 9.53227, 16.69306], [9.416802, 9.147834, 16.996641], [1.292026, 8.567001, 19.300109], [3.663274, 8.182566, 18.996528]]}, "relaxed": {"symbols": ["Mo", "O", "Mo", "O", "O", "O", "O", "O", "Mo", "O", "Mo", "O", "O", "O", "O", "O", "Mo", "O", "Mo", "O", "O", "O", "O", "O", "Mo", "O", "Mo", "O", "O", "O", "O", "O", "Mo", "O", "Mo", "O", "O", "O", "O", "O", "Mo", "O", "Mo", "O", "O", "O", "O", "O", "Mo", "O", "Mo", "O", "O", "O", "O", "O", "Ge", "S", "Ge", "S", "Ge", "S", "Ge", "S", "Ge", "S", "Ge", "S", "Ge", "S", "Ge", "S", "Ge", "S", "Ge", "S", "Ge", "S", "Ge", "S"], "cell": [[8.497698, 0.0, 0.0], [1.060753, 11.583223, 0.0], [0.0, 0.0, 25.794942]], "positions": [[3.439353, 7.445616, 8.710783], [3.953206, 9.216084, 9.262439], [7.223521, 7.667901, 11.693267], [5.015375, 6.697105, 8.951622], [6.701944, 5.904284, 11.147312], [3.307051, 7.486119, 7.051258], [5.639786, 8.414406, 11.4744], [7.358965, 7.639719, 13.364998], [6.932472, 5.793557, 8.715643], [7.442177, 7.560278, 9.290062], [2.231715, 6.011702, 11.682541], [8.505832, 5.045566, 8.970853], [1.687287, 4.244234, 11.154854], [6.821614, 5.849665, 7.055297], [0.643494, 6.756966, 11.504128], [2.43574, 5.964643, 13.347824], [1.92092, 4.136353, 8.727809], [2.430149, 5.907033, 9.298879], [5.698364, 4.358601, 11.69216], [3.498452, 3.391237, 8.966895], [5.18102, 2.58849, 11.147844], [1.795251, 4.192657, 7.068441], [4.127746, 5.104977, 11.406595], [5.757854, 4.329707, 13.365305], [5.413486, 2.484463, 8.719946], [5.929974, 4.250222, 9.283851], [0.693308, 2.70037, 11.714633], [6.989123, 1.736704, 8.963994], [0.173607, 0.939498, 11.154082], [5.28729, 2.533922, 7.060432], [7.607715, 3.451651, 11.497454], [0.811571, 2.643033, 13.383825], [0.406403, 0.833506, 8.720067], [0.91774, 2.597862, 9.305221], [4.195727, 1.03415, 11.686845], [3.043456, 11.670462, 8.961465], [4.722806, 10.862254, 11.116432], [0.288461, 0.900715, 7.060605], [2.612576, 1.789467, 11.510064], [4.354147, 0.913198, 13.35529], [4.956993, 10.762014, 8.711276], [4.407223, 0.94618, 9.300924], [8.741443, 10.964807, 11.688935], [6.532341, 10.013889, 8.951269], [8.216024, 9.204757, 11.117366], [4.838574, 10.839547, 7.051857], [6.105765, 0.131715, 11.444963], [8.836977, 10.87393, 13.361242], [8.447027, 9.103256, 8.714315], [8.963239, 10.872186, 9.282794], [3.730012, 9.323382, 11.689671], [1.524047, 8.35356, 8.951971], [3.209366, 7.565426, 11.118218], [8.319604, 9.158724, 7.054714], [2.148219, 10.070388, 11.452064], [3.837232, 9.288387, 13.359727], [4.537624, 7.28281, 15.996858], [6.889685, 6.925313, 16.398521], [7.248344, 6.399358, 18.702541], [1.119745, 6.045311, 18.412066], [1.489228, 5.378638, 16.118674], [3.864389, 5.001715, 16.40268], [4.248912, 4.448905, 18.712857], [6.61398, 4.081206, 18.427735], [3.979077, 1.610671, 16.101351], [6.356867, 1.190573, 16.353921], [6.745986, 0.561854, 18.640446], [0.61191, 0.168224, 18.336145], [7.053851, 3.49096, 16.12367], [0.896442, 3.077112, 16.518104], [1.273998, 2.445515, 18.785629], [3.640173, 2.122704, 18.455609], [2.061402, 11.229839, 15.998427], [4.426262, 10.86027, 16.328428], [4.793995, 10.246367, 18.612071], [7.153252, 9.851716, 18.301466], [7.503507, 9.238658, 15.977728], [1.391288, 8.903444, 16.258413], [1.760284, 8.367663, 18.577228], [4.116271, 7.959577, 18.282543]]}}, "notes_on_the_results": {"warnings": ["Whatever its alignment is said to be, the junction has next to no gap, by HSE06's or r²SCAN's edges or at the k-points of the strained stack. Electrons can then cross between the sheets, which the stack's coarse k-mesh counts badly, so the dipole, the barriers and the type of alignment are unreliable."], "why_null": "Values of alignment, barriers_from_first_into_second_eV and rise_of_second_sheet_by_the_dipole_eV that aren't known to be sound are left out."}, "run_times": ["relaxation in r²SCAN+rVV10, in our DFT code (80 atoms): 203 s on 8 vCPUs (AMD EPYC).", "single point in r²SCAN+rVV10, in our DFT code, 3 runs (24 to 80 atoms): 31 to 277 s each on 8 vCPUs (Intel Xeon)."]}